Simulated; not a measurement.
{"subject": "A step of wet etching: the Ge–O bond of Ge(OH)₃–OSiH₃, attacked in water by HF, with no further water molecules", "context": "The cluster is a free molecule that stands for one site of SiGe's oxide, with no lattice to hold it. The etchant is met in dilute HF. Clusters and etchants are crossed systematically, so this needn't be a workable etch, and one step's rate isn't a film's etch rate.", "cluster_smiles": "[OH][Ge:1]([OH])([OH])[O:2][SiH3]", "etchant_smiles": "[FH:3]", "numbered_atoms": "1 is the centre, 2 leaves it, and 3 or an atom like it attacks. Protons on N, O, S and halogens are free to move, so the names are of the starting forms.", "total_charge": 0, "method": {"search": "A learned potential (OrbMol-v2), with a correction for the solvent that we fitted to DFT, searched at random for the complexes, intermediates and saddles, with protons passing directly or by way of the other molecules. It kept only paths on which the named etchant breaks the named bond, though a water may bind the centre too, and which leave the cluster's other bonds whole. So an attack by another of the molecules, on another bond or on a capping group may be faster. Most of that search ran on a quicker network that we taught to copy the potential, which then refined the lowest. All structures are closed shells, so no path by way of radicals, or of the solid's own electrons and holes, was searched.", "structures_and_vibrations": "B3LYP-D4 in PySCF, in a C-PCM continuum of water with SMD's radii (but at least 2 Å for metals), then converged the lowest candidates, followed each saddle downhill to both its ends by relaxations in short steps, and gave the vibrations, by differences of its forces. Its basis is def2-SVP on H to F, and def2-TZVP on heavier atoms without the main groups' f functions, with diffuse functions on N, chalcogens and halogens. Every structure, vibration and energy here is from DFT or beyond. ", "energies": "Final energies are single points by PySCF, in the def2-TZVPD basis with density fitting, in SMD's continuum of water at 25 °C, with SMD18's radii for Br and I and at least 2 Å for each metal. Elements past Kr have def2's scalar-relativistic core potentials, and there is no other relativity, no spin–orbit coupling and no counterpoise correction. The second continuum is C-PCM, with 1.2 times the van der Waals radii (1.32 Å for H, and at least 2.4 Å for metals) and no surface tensions. The values in a vacuum are on the same structures. There most ions with two or more negative charges don't bind their last electrons, which only the basis holds in. CCSD(T) is a composite estimate of its basis limit in a vacuum, with ωB97M-V's solvation energy added: Hartree–Fock in quadruple zeta, MP2's correlation extrapolated from triple and quadruple zeta (both by PySCF), and Psi4's DLPNO-CCSD(T) less its local MP2 in triple zeta, with its normal cut-offs, but for a tight one on pairs and looser ones on triples. The bases are jun-cc-pV(n+d)Z for H, B to F and Al to Cl, cc-pwCVnZ for the d block, and aug-cc-pwCVnZ less its highest diffuse shell for the heavier p block, with core potentials from Cu on. The d block's outer cores and the heavier p block's d shells are correlated, and other cores are frozen. On 14 small reactions of ours, the local approximation was 0.014 eV (0.6% of their mean size) from canonical CCSD(T) on average, and at most 0.04 eV (3%), and bound every complex a little too weakly.", "charges_and_bond_orders": "Charges, Wiberg's bond orders (both in intrinsic atomic orbitals) and frontier levels are ωB97M-V's in SMD. Atoms are numbered by their lines in that point's own structure, and angles are in degrees.", "free_energies": "A free energy adds to each method's energy the zero-point and thermal terms of a rigid rotor and harmonic oscillator, with Grimme's free-rotor entropy for soft modes, at 1 mol/L. Each state is the lowest arrangement that was found for it, with no symmetry number or entropy of conformers, so values are for one bond. Changes of conformer and of hydrogen bonds, the moves of protons away from an intermediate's centre or within the reactants' and products' complexes, and a metal's uptake of water are all taken to be fast.", "barriers_and_rates": "The barrier is the largest rise in free energy along the path, from the separate reactants, their complex, or any intermediate that is reached before that rise's top. B3LYP-D4, with estimated thermal terms, judges which minima off the path are so reached. But where such a minimum seemed deep enough to raise the barrier, and its way in lay within about 30 kJ/mol of that top, ωB97M-V at 25 °C settles it for all methods. Every method's barrier is along the path that is lowest by ωB97M-V, which needn't be its own lowest. Rates are Eyring's, with no tunnelling or recrossing. The continuum is that of pure water at 25 °C at every temperature, which is a rough stand-in for a hot or concentrated bath, and its own entropy is counted in the energy. Bringing molecules together costs a gas's entropy here, so a barrier from the separate reactants probably grows too fast with temperature, by roughly 15 kJ/mol in 100 K, and these rates give no reliable activation energy."}, "known_errors": "These calculations missed their check against measurements, in every method. On 31 measured rates of molecules in water, ωB97M-V's barriers are 13 kJ/mol (17%) off on average, which is over a hundredfold in rate. It orders 49 of 53 clearly different pairs of molecules' rates rightly, but its differences are about as far off as the measured ones are large. Against 19 etch rates of Si, Ge and their compounds, each taken as one site's barrier, it's 27 kJ/mol (30%) off, and orders only 16 of 21 clear pairs rightly, so it doesn't predict selectivities. Its 22 activation energies are 30 kJ/mol (51%) too low on average. No molecule tested an oxidation, fluoride's attack on Si, or any bond of Si or Ge but Si–O, and nothing tested HfO₂, ZrO₂, a low-k film or any III–V compound but AlN. In our own tests, three new searches in place of the one, with an earlier and less thorough way of following them up, moved 102 barriers by 4 kJ/mol (6%) on average, 13 of them by over 10, and by at most 26. Converging and vibrating the structures again in a triple-zeta basis on every atom moved 21 smaller cases' barriers by 1.2 kJ/mol (1.4%) on average, and by at most 4. The forces leave out the grid's response. Adding it, on a finer grid, moved 34 structures' free energies by 0.3 kJ/mol on average (0.4% of a typical barrier), and by at most 3.", "separate_reactants": {"about": "The zero of every level is the cluster alone at 1 mol/L, and the etchant together with its waters at 1 mol/L, each in the continuum.", "cluster": {"centre": "Ge2", "centre's_charge": 1.8, "centre's_neighbours": [{"atoms": "Ge2–O5", "group": "O(Si), which leaves", "length_ang": 1.762, "bond_order": 0.74, "charge": -0.98, "hydrogen_bonds_accepted": 0}, {"atoms": "Ge2–O1", "group": "OH", "length_ang": 1.772, "bond_order": 0.78, "charge": -0.86, "hydrogen_bonds_accepted": 0, "angle_from_the_leaving_atom": 102}, {"atoms": "Ge2–O3", "group": "OH", "length_ang": 1.771, "bond_order": 0.78, "charge": -0.87, "hydrogen_bonds_accepted": 0, "angle_from_the_leaving_atom": 113}, {"atoms": "Ge2–O4", "group": "OH", "length_ang": 1.771, "bond_order": 0.78, "charge": -0.87, "hydrogen_bonds_accepted": 0, "angle_from_the_leaving_atom": 112}], "highest_filled_eV": -11.138, "lowest_empty_eV": 0.47, "imaginary_modes_counted_as_real_per_cm": ["2i"]}, "etchant_with_its_waters": {"molecules": "HF", "highest_filled_eV": -14.328}}, "mechanism": "associative: the centre takes a new group, and the bond breaks afterwards", "lowest_path_found": [{"point": "the reactants' complex", "molecules": "GeSiH₆O₄ + HF", "free_energy_at_25_C_kJ_per_mol": {"ωB97M-V": 6.8, "PBE0-D3(BJ)": 3.3, "r²SCAN-D4": 3.0, "LC-ωPBE-D3(BJ)": 5.9, "CCSD(T)": 9.0, "ωB97M-V in C-PCM": 7.7}, "energy_without_thermal_terms_by_ωB97M-V_kJ_per_mol": -29.1, "centre": "Ge2", "centre's_charge": 1.82, "centre's_neighbours": [{"atoms": "Ge2–O5", "group": "O(Si), which leaves", "length_ang": 1.755, "bond_order": 0.75, "charge": -0.98, "hydrogen_bonds_accepted": 0}, {"atoms": "Ge2–O1", "group": "OH", "length_ang": 1.763, "bond_order": 0.8, "charge": -0.86, "hydrogen_bonds_accepted": 0, "angle_from_the_leaving_atom": 114}, {"atoms": "Ge2–O3", "group": "OH", "length_ang": 1.765, "bond_order": 0.8, "charge": -0.86, "hydrogen_bonds_accepted": 0, "angle_from_the_leaving_atom": 114}, {"atoms": "Ge2–O4", "group": "OH", "length_ang": 1.789, "bond_order": 0.71, "charge": -0.8, "hydrogen_bonds_accepted": 1, "angle_from_the_leaving_atom": 101}]}, {"point": "saddle 1", "what": "Between the two ends of its descents, Ge2–F7 forms and H14 moves from F7 to O1.", "unstable_mode_per_cm": "331i", "that_mode_mostly_changes": ["F7–H14"], "free_energy_at_25_C_kJ_per_mol": {"ωB97M-V": 68.9, "PBE0-D3(BJ)": 68.9, "r²SCAN-D4": 58.5, "LC-ωPBE-D3(BJ)": 71.0, "CCSD(T)": 84.3, "ωB97M-V in C-PCM": 70.7}, "energy_without_thermal_terms_by_ωB97M-V_kJ_per_mol": 25.4, "centre": "Ge2", "centre's_charge": 1.8, "centre's_neighbours": [{"atoms": "Ge2–O5", "group": "O(Si), which leaves", "length_ang": 1.758, "bond_order": 0.75, "charge": -0.98, "hydrogen_bonds_accepted": 0}, {"atoms": "Ge2–O1", "group": "OH₂", "length_ang": 1.892, "bond_order": 0.52, "charge": -0.69, "hydrogen_bonds_accepted": 0, "angle_from_the_leaving_atom": 102}, {"atoms": "Ge2–O3", "group": "OH", "length_ang": 1.759, "bond_order": 0.82, "charge": -0.84, "hydrogen_bonds_accepted": 0, "angle_from_the_leaving_atom": 102}, {"atoms": "Ge2–O4", "group": "OH", "length_ang": 1.761, "bond_order": 0.81, "charge": -0.85, "hydrogen_bonds_accepted": 0, "angle_from_the_leaving_atom": 104}, {"atoms": "Ge2–F7", "group": "F", "length_ang": 2.354, "bond_order": 0.17, "charge": -0.68, "hydrogen_bonds_accepted": 1, "angle_from_the_leaving_atom": 165}], "other_changing_bonds": [{"atoms": "O1–H14", "length_ang": 1.079, "bond_order": 0.56}, {"atoms": "F7–H14", "length_ang": 1.35, "bond_order": 0.24}]}, {"point": "intermediate 1", "what": "an adduct", "molecules": "GeSiH₇O₄F", "free_energy_at_25_C_kJ_per_mol": {"ωB97M-V": -12.0, "PBE0-D3(BJ)": -5.7, "r²SCAN-D4": -17.0, "LC-ωPBE-D3(BJ)": -6.1, "CCSD(T)": 1.3, "ωB97M-V in C-PCM": -10.5}, "energy_without_thermal_terms_by_ωB97M-V_kJ_per_mol": -59.5, "centre": "Ge2", "centre's_charge": 1.8, "centre's_neighbours": [{"atoms": "Ge2–O5", "group": "O(Si), which leaves", "length_ang": 1.774, "bond_order": 0.71, "charge": -0.98, "hydrogen_bonds_accepted": 0}, {"atoms": "Ge2–O1", "group": "OH", "length_ang": 1.777, "bond_order": 0.77, "charge": -0.87, "hydrogen_bonds_accepted": 0, "angle_from_the_leaving_atom": 119}, {"atoms": "Ge2–O3", "group": "OH₂", "length_ang": 2.135, "bond_order": 0.3, "charge": -0.68, "hydrogen_bonds_accepted": 0, "angle_from_the_leaving_atom": 83}, {"atoms": "Ge2–O4", "group": "OH", "length_ang": 1.782, "bond_order": 0.76, "charge": -0.87, "hydrogen_bonds_accepted": 0, "angle_from_the_leaving_atom": 118}, {"atoms": "Ge2–F7", "group": "F", "length_ang": 1.816, "bond_order": 0.53, "charge": -0.61, "hydrogen_bonds_accepted": 0, "angle_from_the_leaving_atom": 96}]}, {"point": "saddle 2", "what": "Between the two ends of its descents, H14 moves from O3 to O5.", "unstable_mode_per_cm": "1307i", "that_mode_mostly_changes": ["O5–H14", "O3–H14"], "free_energy_at_25_C_kJ_per_mol": {"ωB97M-V": 70.1, "PBE0-D3(BJ)": 67.8, "r²SCAN-D4": 54.9, "LC-ωPBE-D3(BJ)": 72.0, "CCSD(T)": 89.0, "ωB97M-V in C-PCM": 68.9}, "energy_without_thermal_terms_by_ωB97M-V_kJ_per_mol": 29.4, "centre": "Ge2", "centre's_charge": 1.81, "centre's_neighbours": [{"atoms": "Ge2–O5", "group": "O(Si), which leaves", "length_ang": 2.011, "bond_order": 0.4, "charge": -0.94, "hydrogen_bonds_accepted": 1}, {"atoms": "Ge2–O1", "group": "OH", "length_ang": 1.773, "bond_order": 0.78, "charge": -0.86, "hydrogen_bonds_accepted": 0, "angle_from_the_leaving_atom": 94}, {"atoms": "Ge2–O3", "group": "OH₂", "length_ang": 1.892, "bond_order": 0.54, "charge": -0.75, "hydrogen_bonds_accepted": 0, "angle_from_the_leaving_atom": 70}, {"atoms": "Ge2–O4", "group": "OH", "length_ang": 1.774, "bond_order": 0.78, "charge": -0.86, "hydrogen_bonds_accepted": 0, "angle_from_the_leaving_atom": 90}, {"atoms": "Ge2–F7", "group": "F", "length_ang": 1.801, "bond_order": 0.56, "charge": -0.61, "hydrogen_bonds_accepted": 0, "angle_from_the_leaving_atom": 163}], "other_changing_bonds": [{"atoms": "O3–H14", "length_ang": 1.211, "bond_order": 0.41}, {"atoms": "O5–H14", "length_ang": 1.236, "bond_order": 0.39}]}, {"point": "intermediate 2", "what": "an adduct", "molecules": "GeSiH₇O₄F", "free_energy_at_25_C_kJ_per_mol": {"ωB97M-V": 6.3, "PBE0-D3(BJ)": 12.3, "r²SCAN-D4": 3.1, "LC-ωPBE-D3(BJ)": 11.5, "CCSD(T)": 18.5, "ωB97M-V in C-PCM": 7.3}, "energy_without_thermal_terms_by_ωB97M-V_kJ_per_mol": -40.4, "centre": "Ge2", "centre's_charge": 1.8, "centre's_neighbours": [{"atoms": "Ge2–O5", "group": "OH(Si), which leaves", "length_ang": 2.209, "bond_order": 0.25, "charge": -0.83, "hydrogen_bonds_accepted": 0}, {"atoms": "Ge2–O1", "group": "OH", "length_ang": 1.781, "bond_order": 0.74, "charge": -0.86, "hydrogen_bonds_accepted": 0, "angle_from_the_leaving_atom": 79}, {"atoms": "Ge2–O3", "group": "OH", "length_ang": 1.778, "bond_order": 0.77, "charge": -0.87, "hydrogen_bonds_accepted": 0, "angle_from_the_leaving_atom": 87}, {"atoms": "Ge2–O4", "group": "OH", "length_ang": 1.778, "bond_order": 0.77, "charge": -0.87, "hydrogen_bonds_accepted": 0, "angle_from_the_leaving_atom": 87}, {"atoms": "Ge2–F7", "group": "F", "length_ang": 1.799, "bond_order": 0.56, "charge": -0.61, "hydrogen_bonds_accepted": 0, "angle_from_the_leaving_atom": 178}]}, {"point": "saddle 3", "what": "Between the two ends of its descents, Ge2–O5 breaks.", "unstable_mode_per_cm": "68i", "that_mode_mostly_changes": ["Ge2–O5"], "free_energy_at_25_C_kJ_per_mol": {"ωB97M-V": 7.5, "PBE0-D3(BJ)": 11.1, "r²SCAN-D4": 4.2, "LC-ωPBE-D3(BJ)": 12.1, "CCSD(T)": 15.7, "ωB97M-V in C-PCM": 6.0}, "energy_without_thermal_terms_by_ωB97M-V_kJ_per_mol": -33.5, "centre": "Ge2", "centre's_charge": 1.84, "centre's_neighbours": [{"atoms": "Ge2–O5", "group": "OH(Si), which leaves", "length_ang": 2.783, "bond_order": 0.07, "charge": -0.88, "hydrogen_bonds_accepted": 0}, {"atoms": "Ge2–O1", "group": "OH", "length_ang": 1.761, "bond_order": 0.8, "charge": -0.86, "hydrogen_bonds_accepted": 0, "angle_from_the_leaving_atom": 72}, {"atoms": "Ge2–O3", "group": "OH", "length_ang": 1.763, "bond_order": 0.79, "charge": -0.85, "hydrogen_bonds_accepted": 0, "angle_from_the_leaving_atom": 80}, {"atoms": "Ge2–O4", "group": "OH", "length_ang": 1.768, "bond_order": 0.79, "charge": -0.86, "hydrogen_bonds_accepted": 0, "angle_from_the_leaving_atom": 78}, {"atoms": "Ge2–F7", "group": "F", "length_ang": 1.771, "bond_order": 0.61, "charge": -0.58, "hydrogen_bonds_accepted": 0, "angle_from_the_leaving_atom": 171}]}, {"point": "the products' complex", "molecules": "GeH₃O₃F + SiH₄O", "free_energy_at_25_C_kJ_per_mol": {"ωB97M-V": 4.7, "PBE0-D3(BJ)": 3.2, "r²SCAN-D4": -0.6, "LC-ωPBE-D3(BJ)": 6.3, "CCSD(T)": 8.9, "ωB97M-V in C-PCM": 7.1}, "energy_without_thermal_terms_by_ωB97M-V_kJ_per_mol": -36.1, "centre": "Ge2", "centre's_charge": 1.85, "centre's_neighbours": [{"atoms": "Ge2–O5", "group": "OH(Si), which leaves", "length_ang": 3.671, "bond_order": 0, "charge": -0.88, "hydrogen_bonds_accepted": 1}, {"atoms": "Ge2–O1", "group": "OH", "length_ang": 1.761, "bond_order": 0.81, "charge": -0.86, "hydrogen_bonds_accepted": 0}, {"atoms": "Ge2–O3", "group": "OH", "length_ang": 1.767, "bond_order": 0.79, "charge": -0.86, "hydrogen_bonds_accepted": 0}, {"atoms": "Ge2–O4", "group": "OH", "length_ang": 1.75, "bond_order": 0.83, "charge": -0.87, "hydrogen_bonds_accepted": 0}, {"atoms": "Ge2–F7", "group": "F", "length_ang": 1.763, "bond_order": 0.61, "charge": -0.58, "hydrogen_bonds_accepted": 0}]}], "barrier": {"at_25_C_kJ_per_mol": {"ωB97M-V": 82.1, "PBE0-D3(BJ)": 73.4, "r²SCAN-D4": 71.9, "LC-ωPBE-D3(BJ)": 78.2, "CCSD(T)": 89.0, "ωB97M-V in C-PCM": 79.4}, "range_over_the_methods_kJ_per_mol": 17.1, "that_range_as_percent_of_ωB97M-V's_barrier": 21, "by_ωB97M-V_it_runs": "from intermediate 1 to saddle 2", "its_parts_by_ωB97M-V_kJ_per_mol": {"energy_in_a_vacuum": 66.2, "the_continuum": 22.8, "zero_point_energy": -10.5, "thermal_enthalpy": -3.3, "minus_T_times_entropy": 7.0}, "the_same_rise_by_the_structures'_B3LYP-D4_kJ_per_mol": 76.9}, "rates": [{"celsius": 25, "barrier_by_ωB97M-V_kJ_per_mol": 82.1, "log10_of_the_rate_per_second_with_1_mol_per_L_of_etchant": {"ωB97M-V": -1.6, "PBE0-D3(BJ)": -0.1, "r²SCAN-D4": 0.2, "LC-ωPBE-D3(BJ)": -0.9, "CCSD(T)": -2.8, "ωB97M-V in C-PCM": -1.1}, "log10_of_the_dilute_rate_constant_from_the_separate_reactants_by_ωB97M-V_L_per_mol_s": 0.5}, {"celsius": 80, "barrier_by_ωB97M-V_kJ_per_mol": 83.2, "log10_of_the_rate_per_second_with_1_mol_per_L_of_etchant": {"ωB97M-V": 0.6, "PBE0-D3(BJ)": 1.6, "r²SCAN-D4": 2.1, "LC-ωPBE-D3(BJ)": 1.1, "CCSD(T)": -1.4, "ωB97M-V in C-PCM": 1.0}}], "another_path": {"mechanism": "associative: the centre takes a new group, and the bond breaks afterwards", "points": ["the reactants' complex", "saddle 1", "intermediate 1", {"point": "saddle 4", "what": "Between the two ends of its descents, Ge2–O5 breaks and H8 moves from O4 to O5.", "unstable_mode_per_cm": "1269i", "that_mode_mostly_changes": ["O5–H8", "O4–H8"], "free_energy_at_25_C_kJ_per_mol": {"ωB97M-V": 73.5, "PBE0-D3(BJ)": 69.8, "r²SCAN-D4": 58.0, "LC-ωPBE-D3(BJ)": 74.6, "CCSD(T)": 91.7, "ωB97M-V in C-PCM": 73.8}, "energy_without_thermal_terms_by_ωB97M-V_kJ_per_mol": 34.1, "centre": "Ge2", "centre's_charge": 1.81, "centre's_neighbours": [{"atoms": "Ge2–O5", "group": "O(Si), which leaves", "length_ang": 2.032, "bond_order": 0.39, "charge": -0.94, "hydrogen_bonds_accepted": 1}, {"atoms": "Ge2–O1", "group": "OH", "length_ang": 1.771, "bond_order": 0.79, "charge": -0.85, "hydrogen_bonds_accepted": 0, "angle_from_the_leaving_atom": 95}, {"atoms": "Ge2–O3", "group": "OH", "length_ang": 1.773, "bond_order": 0.78, "charge": -0.86, "hydrogen_bonds_accepted": 0, "angle_from_the_leaving_atom": 94}, {"atoms": "Ge2–O4", "group": "OH₂", "length_ang": 1.89, "bond_order": 0.54, "charge": -0.75, "hydrogen_bonds_accepted": 0, "angle_from_the_leaving_atom": 70}, {"atoms": "Ge2–F7", "group": "F", "length_ang": 1.794, "bond_order": 0.56, "charge": -0.61, "hydrogen_bonds_accepted": 0, "angle_from_the_leaving_atom": 162}], "other_changing_bonds": [{"atoms": "O4–H8", "length_ang": 1.203, "bond_order": 0.42}, {"atoms": "O5–H8", "length_ang": 1.237, "bond_order": 0.38}]}, "the products' complex"], "barrier_at_25_C_kJ_per_mol": {"ωB97M-V": 85.4, "PBE0-D3(BJ)": 75.5, "r²SCAN-D4": 75.0, "LC-ωPBE-D3(BJ)": 80.8, "CCSD(T)": 91.7, "ωB97M-V in C-PCM": 84.3}}, "net_reaction": {"about": "That bond's reaction with the neutral reagent, between separate molecules in the continuum with no explicit water, each at 1 mol/L but for water, which is pure. Against eight measured equilibria, ωB97M-V's net reactions are 28 kJ/mol (109%) too favourable for the four in which HF replaces a borate's OH, and 6 (47%) off on average for the rest. Against the NBS tables (Wagman et al., J. Phys. Chem. Ref. Data 11, Suppl. 2, 1982), ωB97M-V in SMD hydrates a lone HF 14 kJ/mol (43%) too weakly, and a water 4 kJ/mol (16%) too strongly, which by itself makes the side with HF too high.", "smiles": "F + [OH][Ge]([OH])([OH])[O][SiH3] >> O[SiH3] + [OH][Ge]([OH])([OH])[F]", "free_energy_at_25_C_kJ_per_mol": {"ωB97M-V": -21.6, "PBE0-D3(BJ)": -20.3, "r²SCAN-D4": -24.2, "LC-ωPBE-D3(BJ)": -19.8, "CCSD(T)": -17.1, "ωB97M-V in C-PCM": -17.2}, "energy_without_thermal_terms_by_ωB97M-V_kJ_per_mol": -16.5}, "other_saddles_or_held_points": {"about": "These are the structures' own B3LYP-D4 energies, with no thermal terms, above the reactants' complex. None is on the paths above.", "list": [{"between": ["the reactants' complex", "intermediate 2"], "is_a_saddle": true, "energy_kJ_per_mol": 79.1, "changing_bonds_ang": ["Ge–F 2.25", "O–H 1.09", "F–H 1.32"]}]}, "starts_in_the_search": 13733, "series": ["Ge–OSiH₃, with OH or F on the centre, in which what changes is the number of F groups on the centre", "Ge(OH)₃–OSiH₃ with each etchant"], "structures_ang": {"the separate cluster": ["O 1.865 -1.162 -1.121", "Ge 0.266 -0.451 -0.840", "O -0.191 0.815 -1.991", "O -1.086 -1.580 -1.021", "O 0.420 0.152 0.808", "Si -0.483 0.978 1.921", "H 1.944 -1.561 -2.004", "H 0.478 1.516 -2.065", "H -0.996 -2.368 -0.460", "H -0.630 2.396 1.510", "H 0.240 0.899 3.210", "H -1.827 0.366 2.054"], "the reactants' complex": ["O 2.251 0.178 1.228", "Ge 0.894 0.402 0.125", "O 1.665 0.220 -1.453", "O 0.075 1.975 0.361", "O -0.431 -0.714 0.408", "Si -0.978 -2.196 -0.086", "F -2.338 2.390 -0.155", "H 2.001 0.282 2.162", "H 1.057 0.373 -2.195", "H -1.395 2.226 0.036", "H -2.122 -2.542 0.787", "H 0.093 -3.213 0.048", "H -1.420 -2.131 -1.500", "H 0.648 2.751 0.235"], "saddle 1": ["O 0.673 1.142 1.260", "Ge -0.316 -0.289 0.514", "O -0.272 -1.750 1.493", "O -1.781 0.353 -0.221", "O 0.693 -0.738 -0.855", "Si 0.887 -0.260 -2.427", "F -1.207 0.670 2.470", "H 1.580 0.935 1.559", "H -0.719 -1.592 2.343", "H -2.377 0.710 0.460", "H -0.163 -0.869 -3.278", "H 2.222 -0.730 -2.862", "H 0.809 1.218 -2.533", "H -0.028 1.199 2.077"], "intermediate 1": ["O 1.707 0.265 1.531", "Ge 0.780 0.217 0.016", "O 1.020 -1.904 0.075", "O 1.612 0.103 -1.555", "O -0.945 -0.191 0.081", "Si -2.308 0.745 0.144", "F 0.546 2.017 -0.010", "H 1.933 -0.624 1.849", "H 1.836 -2.244 -0.335", "H 1.723 0.989 -1.939", "H -3.453 -0.194 0.206", "H -2.429 1.595 -1.065", "H -2.308 1.607 1.351", "H 0.285 -2.380 -0.350"], "saddle 2": ["O -2.030 0.706 0.884", "Ge -0.345 1.067 0.466", "O 0.122 1.516 -1.312", "O 1.013 0.587 1.502", "O -0.120 -0.609 -0.624", "Si 0.662 -2.058 -0.397", "F -0.462 2.789 0.978", "H -2.270 -0.195 0.611", "H -0.512 2.058 -1.815", "H 1.240 1.286 2.138", "H 0.252 -2.612 0.914", "H 0.255 -2.975 -1.487", "H 2.133 -1.875 -0.430", "H 0.061 0.313 -1.427"], "intermediate 2": ["O 1.581 0.445 -0.372", "Ge 0.053 1.360 -0.395", "O -0.601 1.993 1.133", "O -1.034 1.192 -1.791", "O -0.665 -0.624 0.257", "Si 0.253 -2.026 0.545", "F 0.704 2.950 -0.925", "H 2.334 1.007 -0.618", "H -1.627 -0.679 0.394", "H -1.470 0.324 -1.813", "H 1.228 -1.747 1.616", "H -0.724 -3.050 0.977", "H 0.916 -2.432 -0.709", "H -0.948 1.287 1.702"], "saddle 3": ["O 1.352 -0.706 -1.688", "Ge -0.296 -0.094 -1.600", "O -1.302 -1.089 -0.548", "O -0.559 1.638 -1.358", "O 0.939 0.353 0.854", "Si 0.266 -0.316 2.229", "F -0.836 -0.403 -3.258", "H 1.770 -0.564 -0.818", "H 1.184 1.292 0.871", "H -0.615 2.118 -2.202", "H 1.045 0.116 3.416", "H -1.144 0.108 2.394", "H 0.356 -1.779 2.057", "H -2.160 -0.674 -0.352"], "the products' complex": ["O 1.540 2.440 1.981", "Ge 0.361 1.324 1.297", "O 0.571 -0.387 1.685", "O 0.270 1.731 -0.402", "O -0.967 -0.294 -1.718", "Si -0.504 -1.897 -1.605", "F -1.193 1.638 2.067", "H 1.691 2.293 2.930", "H 1.380 -0.762 1.298", "H -0.195 1.025 -0.922", "H -0.778 -2.598 -2.882", "H 0.947 -1.853 -1.332", "H -1.226 -2.577 -0.504", "H -1.898 -0.083 -1.893"], "saddle 4": ["O 1.751 -0.525 -1.354", "Ge -0.017 -0.544 -1.276", "O -1.009 0.797 -1.878", "O -0.782 -1.899 -0.201", "O -0.124 0.064 0.660", "Si 0.337 1.139 1.832", "F -0.200 -1.507 -2.779", "H -0.657 -1.052 0.645", "H -1.189 1.450 -1.183", "H -1.690 -2.169 -0.428", "H -0.472 2.378 1.731", "H 1.770 1.478 1.651", "H 0.125 0.505 3.154", "H 2.156 -0.117 -0.572"]}, "run_times": ["search by a learned potential (OrbMol-v2) plus a model of solvation, 2 runs (12 to 14 atoms): 72 to 828 s each on 16 vCPUs (AMD EPYC, Intel Xeon).", "convergence of saddles, with the descents to their ends, by B3LYP-D4 in C-PCM water, in PySCF, 5 runs (14 atoms): 297 to 468 s each on 4 vCPUs (AMD EPYC, Intel Xeon).", "relaxation of the lowest candidates by B3LYP-D4 in C-PCM water, in PySCF, 8 runs (2 to 14 atoms): 12 to 474 s each on 4 vCPUs (AMD EPYC, Intel Xeon).", "vibrations by B3LYP-D4 in C-PCM water, in PySCF, 8 runs (14 atoms): 149 to 223 s each on 16 vCPUs (AMD EPYC, Intel Xeon).", "def2-TZVPD single points in PySCF, in four functionals in SMD water, and in ωB97M-V also in C-PCM and a vacuum, 13 runs (2 to 14 atoms): 11 to 370 s each on 4 vCPUs (AMD EPYC, Intel Xeon).", "vibrations by B3LYP-D4 in C-PCM water, in PySCF, 4 runs (2 to 12 atoms): 7 to 275 s each on 4 vCPUs (AMD EPYC).", "search by a learned potential (OrbMol-v2) plus a model of solvation, 3 runs (2 to 8 atoms): 11 to 182 s each on 4 vCPUs (AMD EPYC)."]}